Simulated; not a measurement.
{"formula": "Zn3(AsO4)2", "space_group": "C2/c", "property": "orbital make-up of the electronic states", "method": {"name": "r²SCAN, with Löwdin's projections of the states", "program": "our DFT code", "known_error": "In our tests on 61 crystals, our DFT code and VASP agreed within 0.05 eV on a centre and 1 point on a share nine times in ten, but another choice of orbitals often changes a share by 10 to 60% of itself, and typically moves a centre by 0.1 eV, or by 0.3 for an early metal's d and 0.7 for a metal's p."}, "notes": ["Our DFT code projects the states on free atoms' orbitals, made orthogonal by Löwdin's method, and our own script averages over energy, so counts and shares are approximate.", "A shell's centre is the mean energy of the middle 80% of its filled states, over all its element's atoms, and its marks are the means around their 10% and 90% points. Its count includes its share of the bonds, so a formally empty shell has one too.", "What a shell has below the lowest energy that is counted, as in the 2s bands of N, O and F, is left out, so its count can be short.", "In our tests against measurement (in arXiv:1505.05245 and arXiv:2007.11150), r²SCAN put the d states of Zn and Cd 1.6 to 3.2 eV too high.", "Energies are from the valence-band top, and states are counted down to −12 eV, or −17 for Zn 3d and As 4s. A shell may have gaps between its marks, so its centre is a mean and needn't be a level. Weight in a distant band can pull a mark far out, and the centre too.", "The shares of the highest filled and the lowest empty state are means over any states that are degenerate with them. Those within 0.3 eV can differ, since a flatter band nearby can outweigh that state.", "The remaining notes are on the crystal's structure and ground state.", "The gap in r²SCAN is typically 20 to 30% too narrow, by our tests."], "caution": "Some of these results are doubtful; see the notes after them.", "values": {"filled_shells": {"Zn 3d": {"electrons_per_atom": 9.9, "centre_eV": -3.94, "lower_mark_eV": -5.3, "upper_mark_eV": -1.8}, "As 4s": {"electrons_per_atom": 0.5, "centre_eV": -8.7, "lower_mark_eV": -9.0, "upper_mark_eV": -6.0}, "As 4p": {"electrons_per_atom": 1.2, "centre_eV": -4.71, "lower_mark_eV": -6.1, "upper_mark_eV": -2.1}, "O 2p": {"electrons_per_atom": 5.1, "centre_eV": -2.54, "lower_mark_eV": -6.2, "upper_mark_eV": -0.4}}, "shares_within_0.3_eV_of_the_valence_band_top_percent": {"O 2p": 86, "Zn 3d": 12, "the rest": 2}, "shares_within_0.3_eV_of_the_conduction_band_bottom_percent": {"As 4s": 17, "O 2p": 13, "Zn 3d": 1, "the rest": 70}, "shares_of_the_highest_filled_state_percent": {"O 2p": 87, "Zn 3d": 11, "the rest": 1}, "shares_of_the_lowest_empty_state_percent": {"As 4s": 16, "O 2p": 10, "Zn 3d": 1, "the rest": 73}}, "structure": {"cell": {"a": 8.408, "b": 5.918, "c": 14.674, "beta": 107.53}, "sites": [["Zn", "4e", 0, 0.2506, 0.25], ["Zn", "8f", 0.2552, 0.0646, 0.932], ["As", "8f", 0.1515, 0.0796, 0.6298], ["O", "8f", 0.0267, 0.0333, 0.3567], ["O", "8f", 0.1003, 0.319, 0.567], ["O", "8f", 0.2089, 0.3934, 0.2615], ["O", "8f", 0.2262, 0.1073, 0.0642]], "relaxed_in": "r²SCAN", "starting_structure": "a guess, made by putting other elements into another crystal's structure, and relaxing or resizing it with learned potentials"}, "ground_state": {"method": "r²SCAN", "program": "our DFT code", "energy_above_hull_meV_per_atom": 0, "magnetic_order": "none"}, "notes_on_the_results": {"notes": ["The rest of the states lies in shells that aren't named, such as most elements' outer s, or in no orbital, as between the atoms. At the conduction-band bottom it is so large that the named shells are a poor description. Most metals' empty p shells aren't projected on, so their neighbours' counts and shares take in part of that weight."]}, "run_times": {"this_property": ["Our DFT code, r²SCAN single point with density of states (26 atoms, 6×6×6 k-mesh, 12×12×12 k-mesh for the density of states): 1.8 min on 16 vCPUs (AMD EPYC)."]}}